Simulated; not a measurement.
{"formula": "Sc3Ru2Ga", "space_group": "P4/mmm", "property": "optical response and colour of a metal", "method": {"name": "r²SCAN", "program": "dft", "known_error": "In our tests on 21 metals, its reflectance near 633 nm missed the measured one by 4 percentage points in the median, but by 19 to 28 in copper, TiN and AuAl₂, and in an earlier test by 38 in VN."}, "notes": ["The spectrum is that of independent particles, without local fields or spin–orbit coupling. The free electrons' damping isn't calculated, but taken as 0.1 eV. The transitions between bands are smeared by 0.1 eV, and their lifetimes, which would smooth peaks and dips, are left out.", "A reflectance is a flat surface's at normal incidence, and the colour is that of its mirror reflection in daylight. They and ε are means over polarisations. The film is free-standing and has that mean ε, and the sunlight is AM1.5G. The sphere is far smaller than the wavelength, and a value for a range is a mean over photon energy. The dip is the lowest clear local minimum from 390 to 750 nm, and its place is only rough.", "The lowest plasmon is taken as the first energy at which ε₁ rises through zero with an ε₂ under 2, or under 5 if that zero is sharp. The strongest peak of energy loss can lie far higher. Over 8 eV ε₁ often grazes zero, so the plasmon can be many eV wide, and another zero could have counted. Its energy hasn't been tested against measurement."], "values": {"unscreened_plasma_energy_of_free_electrons_eV": 5.22, "least_unscreened_plasma_energy_over_polarisations_eV": 3.99, "polarisation_of_plasmon_and_onset": "across c", "lowest_plasmon_eV": 13.37, "interband_onset_eV": null, "reflectance_percent": {"450 nm": 44, "550 nm": 46, "633 nm": 48, "650 nm": 49}, "permittivity_at_633_nm": {"ε1": 2.9, "ε2": 16}, "dip_in_reflectance": {"wavelength_nm": 400, "reflectance_percent": 43}, "interband_ε2": {"0.5 eV": 66, "0.75 eV": 25, "1 eV": 12, "1.25 eV": 9.1, "1.5 eV": 16, "2 eV": 16, "3 eV": 14, "5 eV": 12}, "colour_CIELAB": {"L*": 74, "a*": 0, "b*": 3, "C*": 3}, "sunlight_absorbed_by_an_opaque_piece_percent": 45, "daylight_through_a_10_nm_film_percent": 28, "width_of_hyperbolic_range_eV": 0.0, "absorption_of_a_small_sphere_in_water_um2_per_um3": {"400 to 700 nm": 14, "700 to 1350 nm": 7.7}, "mean_interband_ε2_from_800_to_2500_nm": 21}, "structure": {"cell": {"a": 3.264, "c": 9.646}, "sites": [["Sc", "1a", 0, 0, 0], ["Sc", "2g", 0, 0, 0.3176], ["Ru", "2h", 0.5, 0.5, 0.1671], ["Ga", "1d", 0.5, 0.5, 0.5]], "relaxed_in": "r²SCAN", "starting_structure": "a calculated one from the Alexandria database"}, "ground_state": {"method": "r²SCAN", "program": "dft", "energy_above_hull_meV_per_atom": 0, "magnetic_order": "none"}, "notes_on_the_results": {"notes": ["The free electrons' plasma energy is 5.22 eV (5.7 across c and 4.0 along c). The plasmon is given for light polarised across c, where the crystal conducts best. That polarisation's ε₁ first rises through zero at 1.40 eV, but with an ε₂ of 11 that is too damped to count as a plasmon. The lowest zero that is sharp, or has little loss, is the plasmon at 13.37 eV.", "Up to 8 eV, the mean ε₂ of the transitions between bands has local peaks of 21 at 1.7 eV and 21 at 3.9 eV. For light polarised across c, the ε₂ of the transitions between bands is already over 1 at 0.3 eV, the lowest energy that is looked at, so no onset is given. A clear window, in which it stays under 1 just above the plasmon, is looked for only where the plasmon lies under 5 eV.", "At 633 nm, by axis, ε is 5.6 + 17i across c and −2.5 + 15i along c. Depending on the polarisation, it reflects 46% across c and 52% along c, a contrast of 6 points.", "Between 0.5 and 5 eV, a small sphere of it in water absorbs with its most prominent peak at 1.25 eV, where its cross-section for each volume is 12 μm² per μm³ and ε is 0.72 + 9.5i for the polarisation that absorbs most. By 5 eV that cross-section has risen further, to 44. The sphere's plasmon needs ε₁ near −3.5 and a small ε₂.", "From 1.67 eV to 2.09 eV, ε₁ is negative for one polarisation and positive for another, and that is the widest of several such stretches. But to count as hyperbolic it has to be larger in size than ε₂ in both, and no such range is 0.05 eV wide. Within that stretch it comes nearest at 1.78 eV, where ε is 5.5 + 16i across c and −8.5 + 24i along c."]}, "run_times": {"this_property": ["r²SCAN single point with independent-particle optics (6 atoms, 588 k-points, 56 empty bands): 24 min on 4 vCPUs (AMD EPYC)."]}}